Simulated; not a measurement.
{"material": "amorphous H₃₇B₃₆Si₂₇ at 2.069 g/cm³", "nominal_atomic_percent": {"B": 36.0, "H": 37.0, "Si": 27.0}, "how_its_cells_were_made": "Learned potentials (NEPs) cooled 6 melts of about 136 atoms (starting temperature 2000 to 2300 K) at 4.4 to 20 K/ps, at the stated density. Of several coolings of each, the amorphous one of lowest energy was annealed by the learned potential PET-MAD. The amorphous ones were 6 from NEP89. VASP, in r²SCAN+rVV10 without spin, then relaxed each glass's atoms at 0 K. Springs hindered gas molecules from forming while it was hot. The density is an input. So fast a quench leaves far more dangling bonds than a real film has, and the composition may really crystallise or unmix.", "cell": "Number 6 of 6. One cell's values scatter about the glass's.", "atoms_in_the_cell": {"B": 48, "H": 50, "Si": 37}, "structure": {"method": "A learned potential's quench, last relaxed in r²SCAN+rVV10 by our DFT code.", "cubic_cell_side_angstrom": 10.888, "positions_angstrom": {"B": [[1.6, 10.83, 7.54], [10.72, 1.59, 6.1], [0.36, 5.53, 1.68], [1.79, 6.74, 0.82], [6.48, 4.48, 0.08], [3.01, 0.81, 6.96], [3.76, 6.25, 3.02], [0.22, 1.0, 7.72], [2.05, 10.71, 5.86], [1.89, 8.58, 3.17], [1.25, 2.51, 5.54], [6.2, 1.66, 10.8], [0.24, 8.37, 2.72], [5.79, 2.66, 8.21], [1.89, 1.53, 8.12], [6.46, 1.37, 9.15], [3.18, 4.71, 2.47], [1.47, 4.66, 2.85], [10.74, 6.66, 3.03], [5.39, 3.16, 0.16], [9.07, 5.95, 3.91], [5.51, 4.02, 9.45], [0.34, 10.8, 6.33], [6.51, 4.82, 3.85], [8.08, 4.85, 3.14], [2.52, 2.48, 6.76], [7.24, 4.94, 9.49], [7.52, 2.34, 8.22], [7.05, 2.95, 0.62], [7.32, 6.31, 3.41], [1.99, 5.05, 1.24], [2.65, 5.31, 3.97], [6.88, 3.97, 8.1], [3.01, 7.61, 2.16], [0.16, 7.23, 1.41], [5.04, 2.23, 9.67], [8.19, 3.9, 10.66], [0.82, 7.63, 4.14], [9.36, 4.11, 4.17], [1.5, 8.27, 1.56], [1.05, 5.92, 4.14], [0.97, 0.85, 4.94], [8.36, 3.65, 8.96], [2.61, 1.4, 5.35], [2.5, 7.1, 3.97], [7.87, 2.15, 10.03], [0.82, 2.56, 7.22], [3.37, 6.04, 1.37]], "H": [[9.6, 1.87, 5.8], [1.87, 6.91, 10.54], [9.78, 5.04, 6.59], [8.84, 3.83, 5.29], [3.82, 3.72, 2.49], [1.01, 3.6, 3.06], [10.51, 9.87, 6.28], [4.47, 3.32, 0.87], [3.0, 4.76, 4.98], [4.11, 0.49, 7.29], [4.58, 4.72, 9.26], [10.21, 7.49, 0.64], [5.61, 4.39, 3.18], [2.33, 9.63, 3.48], [6.19, 5.34, 0.84], [4.18, 6.04, 0.5], [1.79, 9.88, 8.25], [1.16, 3.47, 4.89], [3.95, 1.79, 9.58], [9.42, 3.83, 8.48], [8.8, 1.45, 10.26], [1.66, 9.31, 0.95], [9.29, 6.28, 5.02], [0.63, 5.5, 5.17], [9.63, 9.95, 4.71], [6.39, 0.23, 8.85], [10.27, 0.85, 8.56], [4.85, 6.52, 3.39], [0.39, 8.05, 5.16], [8.76, 7.82, 1.98], [5.05, 2.45, 7.31], [2.47, 9.71, 5.41], [3.16, 6.43, 9.36], [7.36, 2.83, 1.74], [2.2, 1.7, 9.25], [5.95, 0.7, 0.59], [5.15, 2.34, 2.35], [10.38, 9.28, 2.79], [8.21, 4.63, 1.98], [3.08, 7.48, 4.94], [3.24, 3.4, 6.9], [2.02, 4.36, 0.26], [3.43, 1.56, 4.49], [8.12, 1.81, 7.35], [9.48, 6.79, 3.03], [9.35, 9.29, 1.39], [10.51, 4.0, 4.43], [6.98, 4.51, 6.94], [0.31, 3.65, 7.65], [3.91, 8.36, 1.89]], "Si": [[8.24, 9.97, 4.21], [0.97, 4.24, 9.15], [9.92, 6.43, 7.12], [6.12, 6.85, 8.45], [6.72, 10.76, 5.82], [7.68, 3.06, 4.2], [0.13, 0.42, 0.53], [10.29, 6.08, 9.4], [1.25, 7.43, 7.26], [3.68, 8.14, 6.53], [2.21, 1.83, 1.47], [9.69, 2.49, 2.72], [3.72, 0.13, 1.14], [9.92, 4.05, 0.94], [5.04, 10.03, 2.76], [0.6, 2.61, 10.83], [5.01, 9.18, 8.24], [2.56, 5.68, 8.2], [7.12, 7.87, 4.61], [6.0, 2.03, 5.38], [5.72, 4.39, 5.61], [5.11, 7.83, 10.38], [0.62, 1.03, 2.94], [0.11, 8.27, 9.08], [4.51, 5.97, 6.97], [7.26, 9.62, 7.72], [8.16, 6.74, 10.19], [8.5, 10.2, 0.62], [7.5, 7.17, 1.6], [5.18, 9.16, 4.96], [8.76, 9.09, 9.41], [5.86, 1.31, 3.13], [1.44, 9.74, 10.22], [3.77, 9.73, 10.09], [8.06, 0.74, 2.52], [7.81, 7.5, 6.82], [6.39, 9.09, 1.04]]}}, "density": {"method": "It's an input.", "g_per_cm3": 2.07}, "pressure": {"method": "The static pressure at that density, in r²SCAN+rVV10 by our DFT code.", "known_error": "It was within 1.5 GPa of VASP's in 19 films. It depends on the quench, and isn't a prediction of a deposited film's stress.", "gpa": 5.7}, "thermal_conductivity": {"method": "Calculated by the harmonic theory of Allen and Feldman, in r²SCAN+rVV10 without spin, by our plane-wave PAW DFT code. That relaxed the cell's atoms again at its volume, to 0.003 eV/Å, and found its force constants by perturbation theory, at 500 eV and the k-point (¼, ¼, ¼). They were interpolated to 4×4×4 wavevectors, with the long-ranged forces of the Born charges. A mode's diffusivity sums its couplings to the others by the heat flux, and we gave that sum's delta function a Gaussian's standard deviation of 1.7 meV, which is four spacings of the lower half of the modes. The modes have Bose–Einstein statistics, and the structure is frozen at every temperature. Anharmonicity, the long free paths of sound waves, any electrons' heat and a film's interfaces are left out.", "known_error": "It failed its check, and can read far too low. For 17 films of silicon nitride, silicon and carbon at room temperature, it gave a median 0.7 of the measured value, and 0.4 to 1.0 for eight in ten. It told them apart no better than one constant does. Hydrogenated silicon came out at a third of the measured value, and a bulk diamond-like carbon at under a tenth. Three carbon films read 0.8 to 1.5 at room temperature, and 0.4 to 0.9 at 100 K.", "cautions": ["Some of these results are doubtful; see the notes after them."], "at_300_k_w_per_m_k": 0.522, "along_x_y_and_z_at_300_k_w_per_m_k": [0.483, 0.524, 0.558], "by_temperature_w_per_m_k": {"100 K": 0.312, "150 K": 0.399, "200 K": 0.454, "250 K": 0.493, "300 K": 0.522, "400 K": 0.56, "500 K": 0.582, "600 K": 0.596}, "notes_on_the_results": {"cautions": ["In this cell, halving or doubling the Gaussian changes the value at 100 K by 12%."]}}, "dielectric_response": {"method": "Perturbation theory in r²SCAN+rVV10 by our DFT code, on a shifted 2×2×2 mesh, with the ions' part from the harmonic modes at Γ. One soft mode can dominate that part in a cell.", "known_error": "These weren't checked against measurements, and defect levels in a quenched cell's gap can inflate them. In 16 cells the electronic constant was a median 7% above that of a method in VASP, and the static one 11%.", "electronic_dielectric_constant": 14.3, "static_dielectric_constant": 18.8, "mean_born_charges_e": {"B": -0.06, "H": -0.42, "Si": 0.65}}, "run_times": ["r²SCAN+rVV10 relaxation, perturbation theory with a field and Allen–Feldman sums in our DFT code (135 atoms): 771 s on 16 vCPUs (AMD EPYC)."]}